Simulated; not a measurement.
{"formula": "BaLa2CrN4", "space_group": "Cmcm", "property": "Bader charges", "method": {"name": "r²SCAN, with Bader's analysis of the density", "program": "our DFT code", "known_error": "In our tests on over 100 crystals, our DFT code's and VASP's mean charges of an element differed by 0.01 e in the median, and by about 0.3 e at most, in perchlorates, where our DFT code's match a calculation with all the electrons."}, "notes": ["Sites are numbered by element in the order of the structure's list, and are given only where an element's atoms differ by 0.05 e or more.", "A Bader charge is not an oxidation state: in a salt it's usually smaller, and in an alloy it also counts how the atoms share the space.", "Our own script averages the atoms' charges, and gives any maximum of the density on a bond between two like atoms of a non-metal or metalloid to those atoms.", "Electrons between the atoms, as in an electride, count as an atom's unless the density has a maximum there.", "The remaining notes are on the crystal's structure and ground state.", "r²SCAN can give a metal moments that are too large, or that the real one lacks, and can choose the wrong order."], "caution": "The crystal's structure or ground state is in some doubt; see the notes after the results.", "values": {"mean_charges_e": {"Ba": 1.38, "La": 1.81, "Cr": 1.53, "N": -1.63}, "charges_of_unlike_sites_e": {"N1": -1.78, "N2": -1.61, "N3": -1.57}, "mean_basin_volumes_Å3": {"Ba": 25.8, "La": 19.7, "Cr": 9.3, "N": 16.6}}, "structure": {"cell": {"a": 3.608, "b": 12.629, "c": 12.374}, "sites": [["Ba", "4c", 0, 0.093, 0.25], ["La", "8f", 0, 0.3687, 0.0414], ["Cr", "4c", 0, 0.8216, 0.25], ["N", "4a", 0, 0, 0], ["N", "4c", 0, 0.3916, 0.25], ["N", "8f", 0, 0.2585, 0.6311]], "relaxed_in": "r²SCAN", "starting_structure": "a calculated one from the Alexandria database"}, "ground_state": {"method": "r²SCAN", "program": "our DFT code", "energy_above_hull_meV_per_atom": 90, "magnetic_order": "antiferromagnetic"}, "notes_on_the_results": {"notes": ["The remaining notes are on the crystal's structure and ground state.", "The ground state's bands, in r²SCAN, touch or overlap only slightly, and that functional can close a real gap."]}, "run_times": {"this_property": ["Our DFT code, r²SCAN single point with Bader charges (32 atoms, 162 k-points, spin-polarised): 2.4 min on 16 vCPUs (AMD EPYC)."]}}